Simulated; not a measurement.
{"title": "Diffusion of Na through W₂C, by W vacancies", "series": ["Guests in W₂C, on the W site", "Na in conducting carbides, on a metal's site"], "method": "Plane-wave PAW DFT in our DFT code, in a neutral periodic cell of the ideal crystal, of fixed size, at 0 K, with no zero-point energy or spin–orbit coupling. The learned potential PET-OMat-S 1.0 proposed starting structures, and gives none of the values. r²SCAN relaxed them with quicker settings: a 2×2×2 k-mesh, a smearing of 0.2 eV, coarser grids, larger cores for a host's late metals, and plane waves that fade out around 390 eV. r²SCAN's energies are single points at those structures, on a 6×6×6 mesh (interpolated from a coarser one) with that cutoff at 390 eV and a search for lower electronic and magnetic states, and are extrapolated from a smearing of 0.1 eV to none. PBEsol, RPBE and optB86b-vdW gave single points on the coarse mesh, with spin only where r²SCAN has moments and with those structures stretched to each one's own lattice, and take r²SCAN's correction for the mesh.", "search": "The potential found 26 forms and tried 118 paths between them. r²SCAN then made 22 relaxations, screened the saddles that could matter by single points, and made 26 climbing-image elastic bands, from bent starts. No saddle's vibrations were calculated. The search allows one vacancy, within 5.3 Å of the guest, and at most one host atom on a wrong site, so it leaves out clusters of vacancies. This is diffusion through the perfect lattice, while in a real film grain boundaries are often much faster.", "definitions": "The migration barrier is the highest saddle of the lowest path found on which the guest can travel without end, over the defect's lowest form. The pair has to travel as a whole, so the vacancy must also get round the guest, or leave it and come back. A binding energy is positive where the two attract. The activation energies are the highest saddle over the lone guest on its site, with and without the cost of making the vacancy, and hold at low temperature while few guests are paired. But where a vacancy costs less than the binding energy, most guests on these sites are paired in equilibrium, so the one with equilibrium vacancies counts from the pair, and equals the migration barrier. Clusters aren't allowed for. A guest that prefers another sort of site has to pay that difference too. A removed host atom goes to a reservoir at either of two limits. Each is where the host meets that pure element (body-centred cubic W; diamond) or, if that comes first, where the other element's vacancies cost nothing. Each method has its own limits, which are named as in r²SCAN. These are outer bounds, which ignore antisites, the host's other compounds and any that the guest would form. A relaxation volume is by how much the defect would swell the crystal at a fixed shape (which the bulk modulus also assumes), and directions are on the conventional cell's three axes.", "known_errors": "Against measurements, the main method's activation energies with equilibrium vacancies, taken at a pure element's chemical potential or midway between the two and not at these records' narrower limits, were 51% off on average (2.25 eV, and at worst 101% too high, for Mo in MoSi₂) for 10 cases in TiC, ZrC, NbC, NiAl, MoSi₂, TiSi₂, CoSi₂ and TiN, and 9 were too high. That misses our mark for the values. The other functionals erred alike. The cell's size and the search's limits explain a part. The rest, which wasn't tested, is probably that real samples are off stoichiometry, and diffuse by clusters of defects or along boundaries. So diffusion in a real film may be many decades faster. The barrier wasn't checked apart from the other terms. In tests, a final mesh 1.6 times as dense moved 9 barriers by 0.01 eV on average (0.4% of their size, and 0.03 eV at most), and 21 vacancies' formation energies by 0.03 eV on average (1.4% of their size, and 0.13 eV at most). Cells of twice the size moved 14 barriers by 0.09 eV on average (3.0% of their size, and 0.39 eV at most), and 12 vacancies' formation energies by 0.07 eV on average (2.3% of their size, and 0.29 eV at most). VASP in our DFT code's place moved 7 barriers by 0.01 eV on average (0.3% of their size, and 0.02 eV at most), and 4 vacancies' formation energies by 0.01 eV on average (0.3% of their size, and 0.02 eV at most). The search can miss a lower path or form. Of 53 routes that a test searched again, twice as hard and with other potentials, 4 ended with a saddle or a resting form over 0.1 eV lower, and 2 with one that much higher, by up to 23% of the barrier. Binding energies are less sure in proportion. The denser mesh moved 7 of them by 0.03 eV on average (9% of their size, and 0.06 eV at most), and the larger cells moved 10 by 0.04 eV (10%, and 0.14 eV at most).", "host": {"name": "W₂C", "structure": "ε-Fe₂N type, a hexagonal metal with half its octahedral holes filled", "space_group": "P-31m (162)", "r²SCAN lattice constants, Å": [5.226, 5.226, 4.745], "r²SCAN bulk modulus, GPa": 352, "supercell": "108 sites, at least 11.48 Å from their images", "formation energy, eV per atom": {"r²SCAN": -0.03, "PBEsol": -0.08, "RPBE": -0.05, "optB86b-vdW": -0.07}, "r²SCAN mean Bader charges, e": {"W": 0.89, "C": -1.78}, "r²SCAN chemical potentials, in eV from the pure elements'": {"W-rich": {"W": 0.0, "C": -0.08}, "C-rich": {"W": -0.04, "C": 0.0}}}, "values": {"migration barrier, eV": {"r²SCAN": 3.58, "PBEsol": 3.71, "RPBE": 3.54, "optB86b-vdW": 3.51}, "vacancy's formation energy, eV": {"against pure W": {"r²SCAN": 1.42, "PBEsol": 1.89, "RPBE": 1.39, "optB86b-vdW": 1.73}, "W-rich": {"r²SCAN": 1.42, "PBEsol": 1.87, "RPBE": 1.37, "optB86b-vdW": 1.7}, "C-rich": {"r²SCAN": 1.38, "PBEsol": 1.76, "RPBE": 1.31, "optB86b-vdW": 1.63}}, "activation energy with equilibrium vacancies, eV": {"W-rich": {"r²SCAN": 4.58, "PBEsol": 5.14, "RPBE": 4.49, "optB86b-vdW": 4.81}, "C-rich": {"r²SCAN": 4.54, "PBEsol": 5.04, "RPBE": 4.44, "optB86b-vdW": 4.73}}, "binding energy of the lowest pair, eV": {"r²SCAN": 0.42, "PBEsol": 0.43, "RPBE": 0.42, "optB86b-vdW": 0.41}, "activation energy at a fixed concentration of vacancies, eV": {"r²SCAN": 3.16, "PBEsol": 3.27, "RPBE": 3.12, "optB86b-vdW": 3.1}, "r²SCAN binding energy of a pair 5.23 Å apart, partly with the quicker settings, eV": 0.01, "the path's highest hop that moves the guest": {"in which": "an atom of W moves 3.07 Å and the guest moves 2.01 Å", "its top over the lowest pair, eV": {"r²SCAN": 3.43, "PBEsol": 3.54, "RPBE": 3.38, "optB86b-vdW": 3.36}}, "directions": "That barrier is for travel in all three dimensions.", "agreement": "r²SCAN, PBEsol, RPBE and optB86b-vdW put the migration barrier from 3.51 to 3.71 eV, a spread of 6% of r²SCAN's value."}, "rates": {"about": "Each is log₁₀ of a rate in s⁻¹, as ν exp(−E/kT) with that functional's energy. ν is 2.8 THz, the frequency in a sine-shaped well of the limiting hop's r²SCAN height, length and mass. That leaves out the entropy and the number of equivalent hops, which can add two or more decades, and an error of 0.1 eV is 0.75 decades at 400 °C.", "one pair's passages over the highest saddle": {"100 °C": {"r²SCAN": -36.0, "PBEsol": -37.6, "RPBE": -35.4, "optB86b-vdW": -35.0}, "400 °C": {"r²SCAN": -14.4, "PBEsol": -15.3, "RPBE": -14.1, "optB86b-vdW": -13.9}, "800 °C": {"r²SCAN": -4.4, "PBEsol": -5.0, "RPBE": -4.2, "optB86b-vdW": -4.0}}}, "the lowest form, in r²SCAN": {"form": "The guest lies off the sites, 0.71 Å from the nearest. Empty sites: W (0.7 Å from the guest), W (2.2 Å from the guest).", "guest's nearest atoms' distances, Å": {"C": [2.26, 2.32, 2.32], "W": [2.79, 2.79, 2.79, 2.79]}, "guest's Bader charge, e": 0.79, "guest's Bader volume, Å³": 6.9, "guest's moment, μB": 0.0, "relaxation volume, Å³": -3.0, "atoms around the guest (x y z from it, Å)": "C -1.08 -1.87 0.69; C -1.09 1.15 -1.69; C 1.54 -0.37 -1.69; W -0.25 2.72 -0.54; W 2.48 1.15 -0.54; W -2.05 -0.41 1.85; W 0.67 -1.98 1.85; C 1.44 2.50 0.67; W -2.84 1.15 -0.55; W 2.41 -1.89 -0.55; W 0.63 1.10 -2.87; C -1.06 1.10 2.91; C 1.49 -0.37 2.91; W -2.84 -1.91 -0.48; W -0.24 -3.41 -0.48"}, "the highest saddle, in r²SCAN": {"on a hop in which": "an atom of W moves 3.14 Å", "that atom's nearest atoms' distances, Å": {"C": [2.35, 2.45, 2.47, 2.58, 2.62, 2.8], "W": [2.64, 2.66, 2.67, 2.74]}, "guest's nearest atoms' distances, Å": {"C": [2.2, 2.2, 2.24], "W": [2.85]}, "guest's Bader charge, e": 0.78, "guest's Bader volume, Å³": 6.4, "guest's moment, μB": 0.0, "relaxation volume, Å³": -4.0, "atoms around the guest (x y z from it, Å)": "C -1.04 -1.58 1.12; C -0.87 1.59 -1.25; C 1.85 0.03 -1.26; W -1.58 0.01 2.38; W 0.84 -1.49 2.35; W 0.93 1.58 -2.37; W 0.11 -3.03 0.09; W 1.04 -1.43 -2.49; W -2.61 1.60 -0.06; W -1.78 0.17 -2.49; W 2.69 1.50 -0.03; W 0.99 1.63 2.42; W 0.01 3.09 -0.05; W 2.72 -1.47 -0.06"}, "path": {"about": "Energies here are r²SCAN's with the quicker settings, over form A, which is the lowest with the final ones. These hops can be repeated without end, and each round advances the guest by 4.53 Å along [1 2 0] on average.", "forms": {"A": {"energy, eV": 0.0, "form": "The guest lies off the sites, 0.71 Å from the nearest. Empty sites: W (0.7 Å from the guest), W (2.2 Å from the guest)."}, "B": {"energy, eV": 0.84, "form": "The guest is on a site of W, 0.23 Å from its centre. Empty site: W (2.8 Å from the guest)."}, "C": {"energy, eV": 0.8, "form": "The guest is on a site of W, 0.15 Å from its centre. Empty site: W (2.9 Å from the guest)."}, "D": {"energy, eV": 0.44, "form": "The guest is on a site of W, 0.08 Å from its centre. Empty site: W (5.1 Å from the guest)."}, "E": {"energy, eV": 0.55, "form": "The guest is on a site of W, 0.1 Å from its centre. Empty site: W (5.2 Å from the guest)."}, "F": {"energy, eV": 0.76, "form": "The guest is on a site of W, 0.07 Å from its centre. Empty site: W (2.9 Å from the guest)."}, "G": {"energy, eV": 0.47, "form": "The guest is on a site of W, 0.08 Å from its centre. Empty site: W (4.1 Å from the guest)."}}, "hops": [{"from": "A", "to": "B", "in which": "an atom of W moves 3.07 Å and the guest moves 2.01 Å", "top, eV": 3.41}, {"from": "B", "to": "C", "in which": "the guest moves 2.73 Å", "top, eV": 1.8}, {"from": "C", "to": "D", "in which": "an atom of W moves 2.82 Å", "top, eV": 2.76}, {"from": "D", "to": "E", "in which": "an atom of W moves 3.02 Å", "top, eV": 3.54}, {"from": "E", "to": "F", "in which": "an atom of W moves 3.14 Å", "top, eV": 3.58}, {"from": "F", "to": "G", "in which": "an atom of W moves 2.8 Å", "top, eV": 2.53}, {"from": "G", "to": "F", "in which": "an atom of W moves 2.8 Å", "top, eV": 2.53}, {"from": "F", "to": "E", "in which": "an atom of W moves 3.14 Å", "top, eV": 3.58}, {"from": "E", "to": "D", "in which": "an atom of W moves 3.02 Å", "top, eV": 3.54}, {"from": "D", "to": "C", "in which": "an atom of W moves 2.82 Å", "top, eV": 2.76}, {"from": "C", "to": "B", "in which": "the guest moves 2.73 Å", "top, eV": 1.8}, {"from": "B", "to": "A", "in which": "an atom of W moves 3.07 Å and the guest moves 2.01 Å", "top, eV": 3.41}, {"from": "A", "to": "A", "in which": "the guest moves 1.53 Å", "top, eV": 0.04}]}, "run_times": ["r²SCAN relaxation of the perfect supercell, in our DFT code (108 atoms): 67 s on 16 vCPUs (AMD EPYC).", "r²SCAN single points at the full cutoff, on the fine mesh with a search for lower electronic states, and on the coarse mesh, in our DFT code, 2 runs (107 to 108 atoms): 390 to 398 s each on 32 vCPUs (AMD EPYC, Intel Xeon).", "single points in PBEsol, RPBE, optB86b-vdW, in our DFT code, 2 runs (107 to 108 atoms): 149 to 164 s each on 8 vCPUs (AMD EPYC).", "relaxations of a reference crystal or molecule in each functional, in our DFT code, 8 runs (1 to 9 atoms): 4 to 70 s each on 8 vCPUs (AMD EPYC).", "a search for forms and paths with the learned potential PET-OMat-S 1.0, which only proposes structures (107 atoms): 1,272 s on 8 vCPUs (AMD EPYC).", "a stretch of the search for the lowest path, which is many r²SCAN relaxations and elastic bands, in our DFT code (107 atoms): 631 s on one H100.", "r²SCAN single points at the full cutoff, on the fine mesh with a search for lower electronic states, and on the coarse mesh, in our DFT code, 7 runs (107 to 108 atoms): 28 to 36 s each on one H100.", "single points in PBEsol, RPBE, optB86b-vdW, in our DFT code, 2 runs (107 to 108 atoms): 10 to 29 s each on one H100.", "a search for single sites' forms with the learned potential PET-OMat-S 1.0, which only proposes structures, 2 runs (107 to 108 atoms): 50 to 412 s each on 4 vCPUs (AMD EPYC, Intel Xeon).", "r²SCAN relaxations of one site, in our DFT code, 2 runs (107 to 108 atoms): 84 to 577 s each on 8 vCPUs (AMD EPYC, AMD EPYC 9755)."]}